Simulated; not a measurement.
{"formula": "LiBaF3", "space_group": "Pm-3m", "property": "the electronic and static permittivities, Born charges and optical vibrations at Γ", "method": {"name": "the dielectric response, starting from the crystal as relaxed in RPBE", "program": "our DFT code", "run_in": "RPBE", "as_run": ["Our DFT code calculated the response to a field and the vibrations at Γ by perturbation theory in RPBE, for the relaxed crystal."], "by_quantity": ["birefringence: RPBE, of the electrons alone, at long wavelengths; in size", "refractive index: RPBE, of the electrons alone, at long wavelengths"], "in_general": "Perturbation theory gives the electronic permittivity and, except in most magnets, the Born charges. Where it can't take the ground state's functional, another stands in. Harmonic vibrations give the ions' part. Against measurements, r²SCAN's electronic permittivity was typically 5% off (HSE06's 2%), at worst 31% high or 66% low, and the top frequency 3%. Across 120 crystals, r²SCAN's static permittivity was typically 4% off below 20, and 21% above. Our DFT code gives the electrons' response and force constants. A repeat uses VASP. Our own scripts take slopes where runs give only forces or Berry phases, impose symmetry and sum rules, find the modes, and apply Gonze and Lee's formulas."}, "notes": ["Our DFT code calculated the response to a field and the vibrations at Γ by perturbation theory in RPBE, for the relaxed crystal."], "values": {"electronic_permittivity": 2.51, "static_permittivity": 31.6, "refractive_index": 1.583, "birefringence": 0, "lowest_optical_vibration_at_Γ_in_cm⁻¹": 78, "highest_vibration_at_Γ_without_the_longitudinal_shift_in_cm⁻¹": 326, "highest_vibration_at_Γ_with_the_longitudinal_shift_in_cm⁻¹": 449}, "structure": {"cell": {"a": 4.12}, "sites": [["Li", "1a", 0, 0, 0], ["Ba", "1b", 0.5, 0.5, 0.5], ["F", "3d", 0.5, 0, 0]], "relaxed_in": "RPBE", "starting_structure": "a calculated one from the Materials Project"}, "notes_on_the_results": {"notes": ["Electronic permittivity ε∞, with the ions held: 2.51. Well below the gap and above the vibrations, the mean gives a refractive index of 1.583.", "Born charges in e, as means over directions: Li +1.06, Ba +2.72, F −1.26 (principal values −1.36, −1.36 and −1.06).", "Static permittivity, with the ions free and the cell held: 31.6. Of the 29.1 that the ions add to the mean, 27.5 comes from the vibration at 78 cm⁻¹ (kinetic energy 67% F and 31% Ba). The polar vibrations' mean frequency, weighted by what each adds and taken over inverse squares, is 80 cm⁻¹.", "Optical vibrations at Γ, without the longitudinal shift, in cm⁻¹: 78* (×3), 148 (×3), 287* (×3), 326* (×3). Those marked * are infrared-active. The lowest one's kinetic energy is 67% F and 31% Ba, and the highest one's 77% Li and 22% F. With the field that a long polar wave brings, the highest frequency in any direction is 449 cm⁻¹, and that vibration's kinetic energy is 64% Li and 33% F."]}, "run_times": {"this_calculation": ["Our DFT code, RPBE DFPT Γ-point phonons, permittivity and Born charges with their ground state (5 atoms, 128 k-points, 128-point k-mesh for the density and further k-points of its own for the field's response): 6 s on 4 vCPUs (AMD EPYC)."]}}